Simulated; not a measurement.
{"formula": "Sr2RhRuO6", "space_group": "C2/m", "property": "magnetic ordering temperature, exchange couplings and magnons", "method": {"name": "r²SCAN linear response, with a classical Monte Carlo", "program": "The DFT code and UppASD 6.0.2"}, "notes": ["These values belong to the calculated collinear order, which may well not be the real one, and another order would have others.", "The spins are turned slightly, with all the electrons free to relax, and the energy is mapped on E = −Σ J e·e over pairs of unit vectors, so a positive J favours parallel spins.", "The model leaves out anisotropy, which can hold a collinear order against a small gain.", "The Curie–Weiss temperature is much rougher than an ordering temperature, and can have the wrong sign where couplings compete.", "A coupling's neighbours are the number of such pairs that an atom of its first site has, on average.", "With the same couplings, quantum spins S would have mean-field and Curie–Weiss temperatures (S + 1)/S times as large as these classical ones.", "An element's sites are numbered as they come in the structure.", "The remaining notes are on the crystal's structure and ground state.", "r²SCAN can choose the wrong magnetic order, or give one to a crystal that really has none."], "caution": "Some of these results are doubtful; see the notes after them.", "values": {"neel_temperature_K": null, "mean_field_temperature_K": null, "curie_weiss_temperature_K": -54, "model_keeps_the_order": false, "magnon_bandwidth_meV": null, "mean_spins_with_what_they_induce_μB": {"Ru1": 2.97, "Ru2": 2.92}, "chief_couplings": [{"pair": "Ru1–Ru2", "distance_Å": 5.47, "neighbours": 2, "spins": "parallel", "J_meV": -0.1}, {"pair": "Ru1–Ru2", "distance_Å": 5.88, "neighbours": 4, "spins": "opposed", "J_meV": -2.85}, {"pair": "Ru2–Ru2", "distance_Å": 5.56, "neighbours": 2, "spins": "parallel", "J_meV": -3.56}, {"pair": "Ru2–Ru2", "distance_Å": 5.59, "neighbours": 4, "spins": "opposed", "J_meV": -2.1}, {"pair": "Ru1–Ru1", "distance_Å": 5.59, "neighbours": 4, "spins": "opposed", "J_meV": 2.55}]}, "structure": {"cell": {"a": 9.692, "b": 5.562, "c": 10.359, "beta": 113.97}, "sites": [["Sr", "4i", 0.1285, 0, 0.3722], ["Sr", "4i", 0.2752, 0, 0.8566], ["Rh", "4i", 0.4286, 0, 0.2285], ["Ru", "2a", 0, 0, 0], ["Ru", "2d", 0, 0.5, 0.5], ["O", "4i", 0.2202, 0, 0.0688], ["O", "4i", 0.3667, 0, 0.6009], ["O", "8j", 0.0131, 0.2415, 0.1422], ["O", "8j", 0.1184, 0.2645, 0.6459]], "relaxed_in": "r²SCAN", "starting_structure": "a calculated one from the Alexandria database"}, "ground_state": {"method": "r²SCAN", "program": "dft", "energy_above_hull_meV_per_atom": 0, "magnetic_order": "antiferromagnetic", "kind_of_order_is_decided_in_this_method": null}, "notes_on_the_results": {"notes": ["In this calculation it is an insulator, with a gap of 0.55 eV. That is judged on a k-mesh, between whose points so narrow a gap may close. The moments on Rh (0.18 μB), O3 (0.12 μB), O1 (0.17 μB), O4 (0.12 μB) and O2 (0.14 μB) count as induced, and not as spins. Induced moments are by Hirshfeld's partitioning.", "All of one atom's couplings add up to: Ru1 +1.07, Ru2 +12.4 meV. In such a sum each counts as positive where it favours this order. The model fades them out between 7 and 14 Å, and each sum is of the faded ones, though the chief couplings are given whole. In the model, parallel spins lie 10 meV per spin above this order, with the structure held.", "Cooled in UppASD, the model ends in a spiral or canted state, 2.8 meV per spin below this order. That gain is 45.1% of the cooled state's energy. In that state the Ru1–Ru1 pairs at 5.59 Å that are opposed in this order have a mean cosine of +0.88, and the Ru1–Ru2 pairs at 5.88 Å that are opposed in this order have a mean cosine of −0.57.", "In a classical Monte Carlo (UppASD) the cooled state orders at 34 K, against 56 K in mean field. Since that state isn't the collinear order that was calculated, neither of its temperatures is given as a value. Couplings from small turns may not hold so far from the calculated order, so they suggest only that turning some spins would lower it.", "The response is on a k-mesh of 54 points, with a smearing of 0.05 eV.", "The remaining notes are on the crystal's structure and ground state.", "Whether the kind of order is decided isn't given, since it didn't pass our checks.", "The crystal's relaxation began in space group R-3m with 20 atoms in the primitive cell, and didn't keep that symmetry.", "Without a U, the gap in r²SCAN of a compound with moments on an open d shell can be several times too narrow.", "The ground state leaves out spin–orbit coupling, which is strong on Ru, and can change or remove the moments, and with them the order and any gap."]}, "run_times": {"this_property": ["r²SCAN single point (40 atoms, 32 k-points, spin-polarised, light settings): 22 s on 16 vCPUs (Intel Xeon).", "r²SCAN single point with exchange couplings (40 atoms, 54 k-points, spin-polarised): 8.7 min on 16 vCPUs (Intel Xeon).", "UppASD, classical Heisenberg Monte Carlo temperature scan with the model's ground state (4 spins and 168 couplings per cell, supercells of some thousands of spins): 2.3 min on 2 vCPUs (AMD EPYC).", "Together these used 2.5 vCPU-hours."]}}